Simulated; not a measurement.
{"formula": "H2BOF3·H2O", "space_group": "P2_1/c", "property": "spin–orbit splittings at the band edges", "method": {"name": "r²SCAN with spin–orbit coupling", "program": "dft", "known_error": "In our tests on 11 semiconductors with no atom heavier than tellurium, r²SCAN's split-off energies were typically 5% under the measured ones (in Carrier and Wei, arXiv:cond-mat/0403409), while its gaps are usually too narrow, and its spin splittings have had only one test against measurement (Sakano et al., arXiv:1205.3005)."}, "notes": ["The bands, and so the gap, were made self-consistent with spin–orbit coupling, with no atom moved.", "The crystal has an inversion, which with time reversal keeps every level twofold, so no band's spins are split.", "Coordinates of k are in the reciprocal axes of the conventional cell.", "The remaining notes are on the crystal's structure and ground state.", "In a crystal of molecules, the gap in r²SCAN+rVV10 was typically 35 to 45% narrower than by G₀W₀ in our tests."], "values": {"r²SCAN_gap_without_the_coupling_eV": 8.21, "r²SCAN_gap_with_the_coupling_eV": 8.21, "valence_top_at": "near k = (0.5, 0.33, 0)", "conduction_bottom_at": "Γ", "valence_spin_splitting_meV": 0, "valence_spin_splitting_coefficient_α_eV_Å": 0, "conduction_spin_splitting_meV": 0, "conduction_spin_splitting_coefficient_α_eV_Å": 0}, "structure": {"cell": {"a": 5.37, "b": 7.137, "c": 8.521, "beta": 89.42}, "sites": [["H", "4e", 0.1081, 0.2115, 0.5141], ["H", "4e", 0.1151, 0.2588, 0.3212], ["H", "4e", 0.3316, 0.0626, 0.6635], ["H", "4e", 0.4005, 0.2256, 0.1622], ["B", "4e", 0.2454, 0.693, 0.5788], ["O", "4e", 0.0084, 0.2187, 0.4138], ["O", "4e", 0.26, 0.1884, 0.667], ["F", "4e", 0.2612, 0.5655, 0.7], ["F", "4e", 0.2798, 0.6114, 0.4322], ["F", "4e", 0.4219, 0.6636, 0.0991]], "relaxed_in": "r²SCAN+rVV10", "starting_structure": "a measured one from the Crystallography Open Database"}, "ground_state": {"method": "r²SCAN+rVV10", "program": "dft", "energy_above_hull_meV_per_atom": 0, "magnetic_order": "none"}, "notes_on_the_results": {"notes": ["Without the coupling, neither edge is a threefold level that lies clear of the other bands, so no split-off energy is given.", "The remaining notes are on the crystal's structure and ground state.", "Its volume ends 8% smaller than in the measured structure from which it began. The calculation leaves out thermal and zero-point expansion."]}, "run_times": {"this_property": ["r²SCAN single point (40 atoms, 36 k-points): 10 s on 4 vCPUs (AMD EPYC).", "r²SCAN single point (40 atoms, 120 k-points): 9 s on 16 vCPUs (AMD EPYC).", "r²SCAN single point with band energies, 2 runs (40 atoms, 36 k-points): 7 s (bands at 15 k-points) and 12 s (bands at 75 k-points) on 16 vCPUs (AMD EPYC).", "r²SCAN+SOC single point with band energies (40 atoms, 36 k-points, with a search for the band edges over many further k-points): 18 s on 16 vCPUs (AMD EPYC).", "Together these used 13 vCPU-minutes."]}}